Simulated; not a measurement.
{"material": "amorphous SiO₂/largely crystalline HfO₂ with an oxide layer of 50% Al and 50% In", "family": "dipole layers between amorphous silica and largely crystalline hafnia", "design": {"dopant": "Al", "codopant": "In", "share": 50}, "added_cations_1e14_per_cm2": {"Al": 3.63, "In": 3.63}, "method": "Learned potentials made this structure. NEP89 quenched the two films, and PET-MAD relaxed them, and then, with every mass set to 25 u, melted the middle of the stack at 5000 K, held it at 3200 K for 4.5 ps, cooled it to 1400 K in 9 ps and then to 100 K, and relaxed it. r²SCAN at 500 eV (PAW, Γ point, dipole correction) then relaxed it for up to 12 steps, towards 0.12 eV/Å. Atoms tagged 0 stayed where the potentials put them, and those tagged 2 moved as one body. The undoped stacks' and crystalline oxides' values were calculated beforehand in the DFT code, with the same PAW files. A threshold shift is the vacuum step of a blank, which is the same stack with a layer of HfO₂, less this stack's.", "check_against_measurements": "This method missed its check: for six elements, differences between mean shifts were 0.32 V off, where 0.25 was allowed and predicting no change gives 0.44. That supports a large change's direction, and not its size. The other quantities are unchecked. Measured with Al alone, in other stacks: +40 mV for each 10¹⁴/cm² (Suarez-Segovia et al., IEEE Electron Device Letters), and +0.12 V for 0.56 nm of its oxide (Zheng et al., IEEE Transactions on Electron Devices, 2022). No measured shift was compared for In.", "limits": "There is no silicon channel, gate metal or fixed charge, and the layer was put at the interface by hand. The potentials have no explicit long-range electrostatics. PET-MAD's energies favour large dipoles more than r²SCAN's do, so it probably exaggerates differences between layers. The slab's free faces can set its gap. The melt's height is fixed by an assumed volume for each oxide, which the added thickness mostly repeats.", "note": "This is one small glass. Its step scatters from glass to glass by 0.6 to 1.2 V, depending on the layer, so only the mean of many is a prediction. A state's shares are as the DFT code divides it among the atoms, and another division would give other shares.", "zero_of_the_shifts": "The blank only adds HfO₂ to HfO₂, which should shift nothing, yet its vacuum step lies 0.26 ± 0.05 V from that of the stack with no layer, for an unknown cause. So the zero of these shifts is unsure by about that much, and those from the blank were mostly more negative than the measured ones.", "threshold_shift_of_all_cells_V": {"mean": 0.037, "standard_error": 0.075, "cells": 128, "mean_from_the_stack_with_no_layer": 0.302}, "r2SCAN": {"vacuum_step_hafnia_less_silica_eV": -1.279, "slab_gap_eV": 3.054, "highest_filled_state_shares": {"O": 0.95, "Si": 0.0, "Hf": 0.05, "In": 0.0, "Al": 0.0}, "lowest_empty_state_shares": {"O": 0.53, "Si": 0.03, "Hf": 0.06, "In": 0.37, "Al": 0.01}, "threshold_shift_V": -0.34, "largest_force_left_eV_per_angstrom": 0.104, "dopants": {"Al": {"effective_coordination_number": 4.35, "oxygen_bond_angstrom": 1.802, "share_of_its_oxygens_on_Si": 0.53, "share_of_its_oxygens_on_Hf": 0.35}, "In": {"effective_coordination_number": 4.42, "oxygen_bond_angstrom": 2.113, "share_of_its_oxygens_on_Si": 0.38, "share_of_its_oxygens_on_Hf": 0.56}}, "Si_O_Si_bridges": 41, "oxygens_on_one_Si": 14, "O_O_bonds": 0}, "structure_from_the_learned_potentials": {"cell_angstrom": [10.5, 10.5, 29.0], "elements": "O O O O O O Si Si O Si Si O Si Si O O O Si O O O O O Si O Si O O O O O O Si O O Si Si Si O Si O O O O Si O O O Si O O Si Si Si O Si O O O Si O Si O O O Si O O O Si O O O Hf O Hf O O Hf O O O O O Hf Hf O O O O O O Hf O Hf O O O O Hf O O O O O O Hf Hf Hf Hf O O Hf O O O Hf Hf O O O Hf O O O Hf Hf Hf O Hf O O O Hf Hf O O Hf O O O O O Hf In O In Al O Al O O O In Al O O O O Al O In O O", "tags": "01001011010111000000111110000110010111011001010100001110001000111111111121122112221212221211211211112221111212112222212221212222212112111211211111111111111111111111", "positions_angstrom": [[6.141, 8.973, 7.46], [9.748, 5.522, 10.96], [9.391, 1.949, 9.219], [10.166, 5.298, 6.413], [0.898, 7.656, 9.954], [6.963, 2.756, 8.572], [8.348, 3.176, 9.297], [1.212, 1.18, 13.904], [1.742, 6.793, 5.641], [4.246, 8.865, 10.719], [8.683, 5.002, 7.02], [8.719, 0.427, 11.288], [8.204, 5.046, 11.323], [4.561, 8.312, 16.512], [5.403, 3.307, 6.614], [3.148, 7.397, 7.818], [1.824, 9.548, 8.143], [3.17, 6.574, 6.414], [3.683, 3.306, 8.592], [4.172, 9.455, 9.209], [2.519, 7.859, 14.079], [4.794, 10.039, 11.674], [0.245, 8.644, 12.3], [3.291, 3.58, 10.182], [4.986, 7.385, 10.534], [0.199, 6.823, 6.164], [8.494, 9.266, 6.736], [4.538, 7.1, 5.685], [6.724, 8.22, 5.164], [3.485, 2.215, 10.94], [0.366, 4.1, 12.763], [7.877, 6.436, 6.798], [0.592, 8.653, 8.73], [1.717, 4.177, 10.431], [10.077, 9.801, 9.213], [9.021, 0.411, 9.707], [1.364, 7.864, 11.492], [7.86, 4.742, 14.465], [7.638, 0.006, 8.974], [8.89, 0.817, 12.852], [8.679, 10.05, 13.81], [3.407, 5.007, 6.665], [8.854, 4.558, 8.593], [1.575, 6.261, 12.038], [5.357, 8.448, 6.103], [8.11, 4.997, 12.932], [4.016, 9.436, 6.445], [2.579, 0.942, 13.173], [8.147, 7.855, 5.954], [7.968, 3.675, 6.334], [6.979, 1.038, 6.626], [7.304, 10.127, 7.447], [0.284, 3.99, 14.352], [5.369, 5.848, 10.088], [6.206, 1.479, 15.526], [4.506, 4.257, 7.581], [0.11, 7.644, 7.566], [5.345, 5.358, 8.494], [6.912, 5.74, 10.641], [3.329, 9.028, 7.893], [9.567, 7.525, 5.186], [6.842, 2.643, 6.962], [8.126, 3.492, 10.857], [10.398, 1.406, 12.983], [1.155, 2.651, 14.786], [6.396, 2.198, 14.063], [4.273, 4.812, 10.743], [2.075, 4.999, 17.814], [5.057, 6.013, 13.871], [0.713, 4.971, 11.421], [5.649, 8.915, 15.347], [0.944, 0.086, 15.039], [10.398, 3.518, 23.834], [1.442, 8.748, 15.386], [5.314, 2.695, 19.471], [10.396, 10.208, 22.309], [5.147, 9.09, 22.021], [4.526, 6.742, 16.317], [5.246, 8.403, 19.771], [5.146, 6.368, 21.822], [5.147, 3.838, 22.012], [6.895, 3.518, 23.831], [0.476, 2.711, 17.433], [8.646, 9.093, 22.016], [5.205, 4.773, 19.182], [6.896, 4.956, 22.302], [10.399, 6.324, 23.774], [10.394, 1.074, 23.785], [6.883, 10.32, 20.159], [1.646, 9.088, 22.017], [10.408, 5.177, 20.151], [4.895, 6.684, 19.047], [1.646, 7.616, 23.406], [2.376, 2.488, 19.585], [8.504, 9.348, 19.259], [8.648, 3.843, 22.02], [10.108, 7.799, 14.745], [3.798, 10.011, 20.039], [7.257, 7.801, 19.846], [7.19, 1.736, 19.334], [5.154, 1.117, 21.825], [8.647, 6.37, 21.819], [3.394, 8.764, 23.836], [7.033, 4.956, 20.054], [5.191, 1.98, 13.107], [9.008, 5.56, 17.797], [8.653, 6.244, 19.76], [1.647, 2.369, 23.41], [1.184, 8.968, 18.843], [5.146, 7.617, 23.408], [10.347, 10.312, 19.971], [8.287, 0.515, 18.1], [10.399, 4.954, 22.302], [3.397, 6.321, 23.778], [1.651, 6.365, 21.82], [10.395, 8.765, 23.833], [3.396, 10.202, 22.308], [9.167, 3.581, 17.593], [6.896, 6.324, 23.777], [6.897, 8.766, 23.834], [8.648, 1.123, 21.825], [0.649, 1.696, 19.278], [1.648, 3.836, 22.016], [6.532, 3.795, 14.673], [3.398, 3.515, 23.833], [3.398, 4.954, 22.303], [8.646, 7.62, 23.404], [5.148, 2.37, 23.407], [3.399, 1.073, 23.777], [3.772, 1.231, 18.938], [1.643, 1.116, 21.828], [3.446, 4.86, 20.223], [5.348, 8.914, 17.835], [6.897, 10.208, 22.31], [2.286, 3.593, 16.502], [7.342, 2.898, 17.528], [1.101, 5.112, 15.145], [8.647, 2.37, 23.411], [7.838, 1.949, 13.382], [0.528, 8.206, 17.156], [6.901, 1.076, 23.785], [3.586, 4.35, 15.137], [5.328, 4.336, 17.151], [1.809, 5.754, 19.607], [9.175, 7.165, 16.421], [9.921, 7.845, 19.461], [6.312, 7.609, 13.82], [9.323, 8.488, 13.301], [7.914, 7.692, 12.703], [5.579, 2.506, 16.949], [2.393, 7.608, 19.433], [8.113, 8.644, 17.34], [2.799, 8.538, 11.379], [2.899, 5.936, 13.923], [5.087, 5.248, 15.585], [3.099, 8.986, 16.571], [9.246, 3.973, 15.072], [5.707, 0.961, 17.954], [9.19, 2.669, 19.359], [4.014, 1.096, 12.167], [7.534, 6.07, 15.327], [6.836, 10.19, 16.627], [1.814, 0.337, 18.343], [3.706, 2.259, 17.057]]}, "structure_after_r2SCAN": {"cell_angstrom": [10.5, 10.5, 29.0], "elements": "O O O O O O Si Si O Si Si O Si Si O O O Si O O O O O Si O Si O O O O O O Si O O Si Si Si O Si O O O O Si O O O Si O O Si Si Si O Si O O O Si O Si O O O Si O O O Si O O O Hf O Hf O O Hf O O O O O Hf Hf O O O O O O Hf O Hf O O O O Hf O O O O O O Hf Hf Hf Hf O O Hf O O O Hf Hf O O O Hf O O O Hf Hf Hf O Hf O O O Hf Hf O O Hf O O O O O Hf In O In Al O Al O O O In Al O O O O Al O In O O", "tags": "01001011010111000000111110000110010111011001010100001110001000111111111121122112221212221211211211112221111212112222212221212222212112111211211111111111111111111111", "positions_angstrom": [[6.141, 8.973, 7.46], [9.853, 5.398, 10.96], [9.391, 1.949, 9.219], [10.166, 5.298, 6.413], [0.951, 7.661, 9.944], [6.963, 2.756, 8.572], [8.349, 3.171, 9.29], [1.494, 0.978, 13.855], [1.742, 6.793, 5.641], [4.372, 8.82, 10.683], [8.683, 5.002, 7.02], [8.807, 0.371, 11.297], [8.299, 4.979, 11.343], [4.885, 8.021, 16.48], [5.403, 3.307, 6.614], [3.148, 7.397, 7.818], [1.824, 9.548, 8.143], [3.17, 6.574, 6.414], [3.683, 3.306, 8.592], [4.172, 9.455, 9.209], [2.882, 7.598, 14.013], [4.981, 9.97, 11.616], [0.487, 8.588, 12.348], [3.398, 3.54, 10.198], [5.137, 7.368, 10.472], [0.199, 6.823, 6.164], [8.494, 9.266, 6.736], [4.538, 7.1, 5.685], [6.724, 8.22, 5.164], [3.716, 2.205, 10.966], [0.56, 3.969, 12.745], [7.877, 6.436, 6.798], [0.592, 8.653, 8.73], [1.82, 4.065, 10.43], [10.077, 9.801, 9.213], [9.029, 0.408, 9.703], [1.517, 7.774, 11.456], [8.163, 4.546, 14.482], [7.638, 0.006, 8.974], [9.137, 0.663, 12.854], [8.899, 9.898, 13.817], [3.407, 5.007, 6.665], [8.854, 4.558, 8.593], [1.689, 6.174, 11.971], [5.357, 8.448, 6.103], [8.299, 4.853, 12.948], [4.016, 9.436, 6.445], [2.878, 0.825, 13.141], [8.147, 7.855, 5.954], [7.968, 3.675, 6.334], [6.979, 1.038, 6.626], [7.304, 10.127, 7.447], [0.587, 3.82, 14.326], [5.458, 5.815, 10.088], [6.522, 1.244, 15.49], [4.506, 4.257, 7.581], [0.11, 7.644, 7.566], [5.345, 5.358, 8.494], [6.991, 5.688, 10.686], [3.329, 9.028, 7.893], [9.567, 7.525, 5.186], [6.842, 2.643, 6.962], [8.138, 3.442, 10.856], [10.681, 1.158, 12.923], [1.425, 2.452, 14.725], [6.701, 2.026, 14.067], [4.347, 4.804, 10.765], [2.485, 4.659, 17.766], [5.366, 5.731, 13.828], [0.829, 4.879, 11.413], [5.927, 8.67, 15.301], [1.284, -0.138, 14.987], [10.93, 3.149, 23.803], [1.764, 8.495, 15.276], [5.757, 2.388, 19.409], [10.928, 9.84, 22.278], [5.679, 8.721, 21.99], [4.892, 6.45, 16.279], [5.758, 8.12, 19.721], [5.678, 5.999, 21.791], [5.679, 3.47, 21.981], [7.427, 3.15, 23.801], [0.875, 2.377, 17.365], [9.178, 8.725, 21.985], [5.704, 4.48, 19.159], [7.428, 4.588, 22.271], [10.931, 5.956, 23.743], [10.926, 0.706, 23.755], [7.383, 9.981, 20.108], [2.178, 8.72, 21.986], [10.905, 4.827, 20.116], [5.388, 6.387, 19.054], [2.178, 7.247, 23.375], [2.774, 2.173, 19.544], [8.978, 9.028, 19.153], [9.179, 3.475, 21.989], [10.395, 7.592, 14.691], [4.28, 9.692, 20.029], [7.762, 7.474, 19.771], [7.623, 1.41, 19.282], [5.686, 0.749, 21.794], [9.178, 6.002, 21.788], [3.926, 8.396, 23.805], [7.548, 4.612, 20.018], [5.525, 1.843, 13.066], [9.438, 5.231, 17.763], [9.159, 5.918, 19.738], [2.178, 2.001, 23.38], [1.659, 8.618, 18.71], [5.678, 7.249, 23.378], [10.824, 9.971, 19.871], [8.709, 0.221, 18.016], [10.931, 4.586, 22.272], [3.929, 5.953, 23.747], [2.183, 5.997, 21.789], [10.927, 8.397, 23.802], [3.928, 9.834, 22.277], [9.564, 3.256, 17.548], [7.428, 5.956, 23.746], [7.429, 8.398, 23.804], [9.18, 0.754, 21.794], [1.072, 1.354, 19.191], [2.18, 3.468, 21.985], [6.826, 3.611, 14.713], [3.93, 3.147, 23.802], [3.93, 4.586, 22.272], [9.178, 7.252, 23.373], [5.68, 2.002, 23.376], [3.931, 0.705, 23.746], [4.186, 0.909, 18.92], [2.175, 0.748, 21.797], [3.953, 4.516, 20.181], [5.695, 8.618, 17.788], [7.429, 9.84, 22.279], [2.675, 3.251, 16.47], [7.734, 2.612, 17.49], [1.446, 4.924, 15.094], [9.179, 2.002, 23.38], [8.178, 1.844, 13.44], [0.903, 7.9, 17.047], [7.433, 0.707, 23.754], [3.919, 4.051, 15.09], [5.69, 4.047, 17.13], [2.303, 5.392, 19.581], [9.559, 6.847, 16.389], [10.391, 7.519, 19.355], [6.581, 7.344, 13.798], [9.564, 8.34, 13.314], [8.183, 7.52, 12.684], [5.966, 2.22, 16.966], [2.823, 7.251, 19.348], [8.495, 8.362, 17.254], [2.957, 8.43, 11.357], [3.227, 5.661, 13.88], [5.424, 4.942, 15.552], [3.394, 8.644, 16.556], [9.561, 3.793, 15.061], [6.124, 0.64, 17.918], [9.601, 2.338, 19.302], [4.288, 1.037, 12.128], [7.855, 5.873, 15.343], [7.209, 9.901, 16.543], [2.3, 0.018, 18.29], [4.102, 1.959, 17.047]]}, "run_times": ["melt and quench of 2 cells with the learned potential PET-MAD, 64 runs (164 atoms): 1,983 to 5,738 s each on 4 vCPUs (AMD EPYC, Intel Xeon).", "r²SCAN relaxation, 128 runs (164 atoms): 97 to 1,461 s each on 16 vCPUs (AMD EPYC, Intel Xeon).", "HSE06 single point, 4 runs (164 atoms): 412 to 609 s each on 16 vCPUs (AMD EPYC)."]}